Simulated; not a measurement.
{"formula": "Ru2GaP", "space_group": "P4/mmm", "property": "plasma frequency and Fermi velocity", "method": {"name": "r²SCAN", "program": "The DFT code and BoltzTraP2 26.3.1", "known_error": "In our tests on 28 metals, its plasma frequencies missed the measured ones by 13% in the median and were mostly too high, most of all in the magnets Fe and FeSn, at 1.7 and 2.6 times the measured."}, "notes": ["BoltzTraP2 interpolated the bands from 6072 irreducible k-points. The sums over the Fermi surface are at 300 K, without spin–orbit coupling. The plasma frequency is Drude's, unscreened. All electrons are taken to have one mean free path λ, which isn't calculated. Correlations that make electrons heavier are left out."], "values": {"plasma_frequency_eV": 6.2, "rms_fermi_velocity_1e5_m_per_s": 9.8, "resistivity_times_mean_free_path_1e-16_ohm_m2": 12.9, "lowest_plasma_frequency_eV": 5.22, "highest_plasma_frequency_eV": 6.63, "resistivity_times_mean_free_path_along_best_axis_1e-16_ohm_m2": 11.3, "resistivity_times_mean_free_path_along_worst_axis_1e-16_ohm_m2": 17.8}, "structure": {"cell": {"a": 2.927, "c": 6.013}, "sites": [["Ru", "2g", 0, 0, 0.2678], ["Ga", "1c", 0.5, 0.5, 0], ["P", "1d", 0.5, 0.5, 0.5]], "relaxed_in": "r²SCAN", "starting_structure": "a calculated one from the Alexandria database"}, "ground_state": {"method": "r²SCAN", "program": "dft", "energy_above_hull_meV_per_atom": 117, "magnetic_order": "none"}, "notes_on_the_results": {"notes": ["The plasma frequency is 6.63 eV in the ab plane and 5.22 along c, with a root mean square of 6.20. On their own k-mesh, these sums have 0.20 states per eV and atom at the Fermi level.", "The resistivity times λ is 11.3 × 10⁻¹⁶ Ω m² in the ab plane and 17.8 along c, with a harmonic mean of 12.9."]}, "run_times": {"this_property": ["r²SCAN single point with band energies, 7 runs (4 atoms, 968 k-points): from 7 s (bands at 140 k-points) to 19 s (bands at 858 k-points) on 4 vCPUs (Intel Xeon), summing to 79 s.", "r²SCAN single point with band energies, 3 runs (4 atoms, 968 k-points): from 9 s to 11 s (both of those: bands at 3,036 k-points) on 16 vCPUs (Intel Xeon), summing to 30 s.", "BoltzTraP2, band interpolation and Boltzmann transport, 4 runs (4 atoms, 4 bands): from 10 s (140 irreducible k-points) to 50 s (2,208 irreducible k-points) on 4 vCPUs (AMD EPYC), summing to 92 s.", "BoltzTraP2, band interpolation and Boltzmann transport (4 atoms, 4 bands, 6,072 irreducible k-points): 2.7 min on 32 vCPUs (Intel Xeon).", "Together these used 1.8 vCPU-hours."]}}